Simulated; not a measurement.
{"formula": "TiTa2Te4Se2", "space_group": "P3m1", "property": "magnetic moments under pressure", "method": {"name": "r²SCAN+rVV10, from cells of slightly less and more volume with the shape and atoms relaxed, at 0 K", "program": "dft", "known_error": "In our tests of r²SCAN on three strongly magnetic metals, the net moment's fall with pressure was within 12% of the measured one in two of them, but three times too small in YFe₂, and in 29 crystals whose d ln m/d ln V was 1 or more, another meta-GGA found no magnetic order in half, and typically differed by a factor of two in the rest."}, "notes": ["The values leave out spin–orbit coupling.", "The remaining notes are on the crystal's structure and ground state.", "The magnetic orders were compared without spin–orbit coupling, which is strong on Ta, and can change which is lowest.", "r²SCAN+rVV10 can give a metal moments that are too large, or that the real one lacks, and can choose the wrong order."], "caution": "Some of these results are doubtful; see the notes after them.", "values": {"log_moment_slope_with_log_volume": null, "hydrostatic_bulk_modulus_GPa": null}, "structure": {"cell": {"a": 3.621, "c": 21.06}, "sites": [["Ti", "1a", 0, 0, 0], ["Ta", "1a", 0, 0, 0.345], ["Ta", "1b", "1/3", "2/3", 0.683], ["Te", "1a", 0, 0, 0.5954], ["Te", "1a", 0, 0, 0.7703], ["Te", "1b", "1/3", "2/3", 0.2575], ["Te", "1b", "1/3", "2/3", 0.4325], ["Se", "1b", "1/3", "2/3", 0.0741], ["Se", "1b", "1/3", "2/3", 0.9252]], "relaxed_in": "r²SCAN+rVV10", "starting_structure": "a calculated one from the Alexandria database"}, "ground_state": {"method": "r²SCAN+rVV10", "program": "dft", "energy_above_hull_meV_per_atom": 103, "magnetic_order": "antiferromagnetic", "kind_of_order_is_decided_in_this_method": false}, "notes_on_the_results": {"notes": ["The atoms move on by up to 1.42 Å once they are relaxed more tightly, even with no strain, so the numbers that follow may be far off, and don't count as results. With 2% less and more volume (steps of 0.02 in ln V), and the shape and atoms relaxed, in the same magnetic order, the pressure changes by +0.40 and −0.32 GPa, which is a bulk modulus of 18.0 GPa. Each 1% of volume changes a by 0.11% and c by 0.78%. The integral of the spin density's size, which is 0.16 μB per atom, changes by −16.63% when squeezed and by +1.95% when stretched. Those make no single slope, as where the spin state changes. The squeezed side alone gives a d ln m/d ln V of 8.31 and the stretched side 0.98, and neither counts as a result.", "Its elastic constants didn't settle whether the structure is mechanically stable, and these results are for it with its symmetry kept.", "The remaining notes are on the crystal's structure and ground state.", "The magnetic order is undecided, since the lowest states are too close to rank with confidence."]}, "run_times": {"this_property": ["r²SCAN+rVV10 relaxation in a fixed cell, 9 runs (36 atoms, 160 k-points, spin-polarised): from 22 min (6 steps) to 68 min (22 steps) on 16 vCPUs (Intel Xeon), summing to 5.8 h."]}}